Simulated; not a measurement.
{"formula": "Ga2SiTe", "space_group": "I-42d", "property": "vacancy", "of": {"defect": "Si vacancy", "charge": 0}, "method": {"name": "r²SCAN+rVV10 supercell, relaxed in a fixed cell", "program": "dft", "known_error": "In 25 pure metals the vacancy's energy was 0.3 eV from the measured one on average and up to 1.1 eV off, and five vacancies other than O's in compounds with a gap were 0.2 to 1.1 eV too low; no alloy or metallic compound was checked, and of magnetic compounds only two oxides, whose O vacancies were 0.3 and 0.9 eV too high."}, "notes": ["It is in a supercell of 64 atoms that repeats every 11.8 Å.", "Only the neutral defect was calculated, though in a crystal with a gap a charged one may cost less.", "The values leave out spin–orbit coupling.", "The remaining notes are on the crystal's structure and ground state.", "Without spin–orbit coupling, a narrow gap in r²SCAN+rVV10 of a compound of Sb, Te, Hg or Tl can be too wide as well as too narrow.", "With spin–orbit coupling a gap in r²SCAN+rVV10 is usually too narrow, so it needn't be nearer the real one than the gap without."], "caution": "Some of these results are doubtful; see the notes after them.", "structure": {"cell": {"a": 5.882, "c": 11.786}, "sites": [["Ga", "8d", 0.2003, 0.25, 0.125], ["Si", "4a", 0, 0, 0], ["Te", "4b", 0, 0, 0.5]], "relaxed_in": "r²SCAN+rVV10", "starting_structure": "a calculated one from the Alexandria database"}, "values": {"formation_energy_with_its_atom_put_in_its_element_eV": 2.21, "element_as": "Si (space group Fd-3m)", "change_of_net_moment_muB": 0.0}, "ground_state": {"method": "r²SCAN+rVV10", "program": "dft", "energy_above_hull_meV_per_atom": 28, "magnetic_order": "none"}, "notes_on_the_results": {"notes": ["With no atom moved, it would take 3.36 eV in a run without spin, and perhaps far less with spin.", "Relaxing moves the nearest atoms: 4 Ga by 0.27 Å inwards. The distances that shorten by 0.4 Å or more, to under 3.6 Å, are 2 Ga–Ga from 3.77 to 2.66 Å.", "The crystal's gap in r²SCAN+rVV10 is 1.04 eV, and the vacancy leaves 4.0 empty states in it, about 0.8 eV above the valence band. Its filled levels lie in the valence band or near it, so any electrons that it frees lie that low, which doesn't rule out a deep donor.", "A learned potential (PET-OMat) gave DFT its first guess. It also pushed the atoms around this vacancy to look for other minima, and the lowest that it reached in that way led DFT to a higher form. From the undistorted crystal, DFT reached the same energy. Also relaxed: the same site from a pushed guess, 0.08 eV higher (its largest move is Ga's 1.67 Å and its shortest new contact is Ga–Ga at 2.52 Å).", "The crystal lies above a mixture that has elemental Si, so Si's chemical potential in it may be above the element's, which would raise the energy by as much."]}, "run_times": {"this_property": ["The learned potential PET-OMat, relaxations of a supercell with a vacancy (63 atoms, 1 defect position): 57 s on 16 vCPUs (Intel Xeon).", "r²SCAN+rVV10 relaxation in a fixed cell, 4 runs (9 k-points): from 27 s (64 atoms, 4 steps) to 79 s (63 atoms, 5 steps) on 16 vCPUs (AMD EPYC), summing to 3.3 min.", "r²SCAN+rVV10 single point, 9 runs (63 atoms): from 19 s (9 k-points) to 74 s (9 k-points, spin-polarised) on 16 vCPUs (AMD EPYC), summing to 6.4 min.", "r²SCAN+rVV10 single point, 2 runs (8 atoms): 6 s (72 k-points) and 11 s (128 k-points) on 4 vCPUs (Intel Xeon).", "Together these used 2.9 vCPU-hours.", "Its runs, timed or not, include those on the perfect crystal, but not any shared ones behind its element's energy."]}}